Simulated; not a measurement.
{"formula": "Ni5InAs", "space_group": "P4/mmm", "property": "Bader charges", "method": {"name": "r²SCAN, with Bader's analysis of the density", "program": "our DFT code", "known_error": "In our tests on over 100 crystals, our DFT code's and VASP's mean charges of an element differed by 0.01 e in the median, and by about 0.3 e at most, in perchlorates, where our DFT code's match a calculation with all the electrons."}, "notes": ["Sites are numbered by element in the order of the structure's list, and are given only where an element's atoms differ by 0.05 e or more.", "A Bader charge is not an oxidation state: in a salt it's usually smaller, and in an alloy it also counts how the atoms share the space.", "Our own script averages the atoms' charges, and gives any maximum of the density on a bond between two like atoms of a non-metal or metalloid to those atoms.", "Electrons between the atoms, as in an electride, count as an atom's unless the density has a maximum there."], "structure": {"cell": {"a": 3.72, "c": 6.47}, "sites": [["Ni", "1a", 0, 0, 0], ["Ni", "4i", 0, 0.5, 0.2867], ["In", "1c", 0.5, 0.5, 0], ["As", "1b", 0, 0, 0.5]], "relaxed_in": "r²SCAN", "starting_structure": "a calculated one, made by putting other elements into a structure from the Materials Project or the Crystallography Open Database and relaxing it with the learned potential PET-OMat"}, "values": {"mean_charges_e": {"Ni": -0.06, "In": 0.53, "As": -0.25}, "charges_of_unlike_sites_e": {"Ni1": -0.16, "Ni2": -0.03}, "mean_basin_volumes_Å3": {"Ni": 12.1, "In": 14.4, "As": 14.7}}, "ground_state": {"method": "r²SCAN", "program": "our DFT code", "energy_above_hull_meV_per_atom": 2, "magnetic_order": "none"}, "run_times": {"this_property": ["Our DFT code, r²SCAN single point with Bader charges (7 atoms, 968 k-points): 21 s on 4 vCPUs (AMD EPYC)."]}}